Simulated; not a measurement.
{"reaction": "Si(CF3)4 → Si(CF3)3 + CF3", "what": "Loss of CF3 from tetrakis(trifluoromethyl)silane as a radical, in the gas", "ligands": {"CF3": "trifluoromethyl"}, "about": "Each species is calculated as one uncharged molecule in vacuum, in its lowest form found, whatever its form in a real solid, liquid or vapour. Molecules are chosen to fill series, and some have never been made.", "series": ["Loss of CF3 from M(CF3)4 as a radical, in the gas", "Loss of X from SiX4 as a radical, in the gas", "Loss of CF3 from Si(CF3)Z3 as a radical, in the gas"], "method": {"program": "The DFT code, in Gaussian basis sets, with all electrons and scalar relativity (X2C).", "structures": "Shapes, conformers and spins were searched with the learned potential OrbMol-v2. The lowest few of each spin were then relaxed in PBE0-D3(BJ), which also gave the harmonic vibrations. That used x2c-TZVPPall on C and H, and the energies' basis on other atoms.", "energies": "Single points on those structures, each with a search for lower electronic states, in x2c-TZVPPall (quadruple zeta from K on) with added diffuse functions, and with no counterpoise correction. Open shells are unrestricted, and so is a singlet where that lowers it. Each species has the spin that is lowest in ωB97M-V, which is the main method. ωB97M(2) is a double hybrid.", "CCSD(T)": "On restricted Hartree–Fock orbitals, in x2c-TZVPPall, plus MP2's change on going to x2c-QZVPPall with added diffuse functions. Hf to Hg instead have cc-pwCVTZ-PP and cc-pwCVQZ-PP, with core potentials. The valence is correlated, with any shells just under it, and the rest is frozen. It isn't extrapolated to a complete basis.", "thermal_terms": "An ideal gas at 1 bar, of rigid rotors with PBE0-D3(BJ)'s unscaled harmonic vibrations. The entropy of modes under about 100 cm⁻¹ is damped by Grimme's formula. Only one conformer counts, so entropies and free energies of floppy molecules are rough. All the methods share these terms, and the spin–orbit shift.", "charges_and_bond_orders": "Intrinsic charges and spin populations come from the DFT code's own form of intrinsic atomic orbitals, and bond orders are Wiberg–Mayer indices in similar orbitals.", "spin_orbit_coupling": "Only degenerate radicals' first-order lowering is counted, from their PBE0 orbitals, or for a free atom from the DFT code's built-in PBE atom."}, "check_against_measurements": "On 36 measured main-group bond enthalpies (nearly all to H, halogens or alkyls, and none of them to Ga or In), ωB97M-V is off by a mean of 10 kJ/mol (3.1%), and passes the marks that were set beforehand. Its changes between like molecules are 18% off, and 40 of the 40 clear ones have the right sign. The other methods' mean errors are PBE0-D3(BJ) 4.7% on 39, r²SCAN-D4 5.4% on 39, ωB97M(2) 3.3%, CCSD(T) 3.3% on 38. Cases that the two ωB97M functionals were probably fitted to don't count for those.", "check_of_the_search": "Of 139 random reactions that were searched again, with 2.5 times the effort and other random starts, 0 of 263 species and 2 of 32 saddles came out over 4 kJ/mol lower. The largest fall in a barrier was 41 kJ/mol (13%). The reaction enthalpies moved by a mean of 0.1 kJ/mol (0.04%). That leaves out 1 whose repeat hadn't ended.", "products_less_reactants": {"enthalpy_at_298_K_kJ_per_mol": {"ωB97M-V": 353.9, "PBE0-D3(BJ)": 320.9, "r²SCAN-D4": 314.5, "ωB97M(2)": 350.1, "CCSD(T)": 345.8}, "agreement": "The 5 values agree on its sign. They span 39 kJ/mol, or 11% of ωB97M-V's.", "its_parts_kJ_per_mol": {"ωB97M-V electronic energy": 360.9, "spin–orbit shift": 0.0, "PBE0-D3(BJ) zero-point energy": -6.9, "heating to 298 K": -0.1}, "PBE0-D3(BJ)_entropy_at_298_K_J_per_mol_K": 202, "ωB97M-V_Gibbs_energy_at_1_bar_kJ_per_mol": {"298 K": 294, "500 K": 251, "700 K": 208}, "D3(BJ)_dispersion's_part_of_PBE0's_value_kJ_per_mol": 10.2}, "the_broken_bond_in_PBE0-D3(BJ)": {"ligand": "CF3", "distances_Å": {"Si–C": 1.935}, "bond_order": 0.83, "relaxed_force_constant_N_per_m": 251, "ligand's_intrinsic_charge_e": -0.22, "ligand's_Bader_charge_e": -0.69, "electronic_energy_to_part_the_unrelaxed_fragments_kJ_per_mol": 341, "their_relaxation_afterwards_kJ_per_mol": {"the rest": -1, "the ligand": -12}}, "ceilings_on_the_rate": {"method": "A rough ceiling, as no path was searched: the equilibrium constant, times the rate at which the two products would rejoin if every collision of hard spheres 5 Å across did so, and at most kT/h. A barrier to rejoining, a change of spin or the need to line up makes the real rate lower, perhaps by powers of ten. It's the forward rate alone, in the high-pressure limit, so a small molecule at a reactor's pressure can be far slower, and a surface far faster. The rates aren't checked against measurements, and an error of 10 kJ/mol changes one 8-fold at 300 °C. The methods share their entropies, whose error can be tenfold too, and isn't in the spread.", "200 °C": {"log10_of_the_rate_per_s": {"ωB97M-V": -18.6, "PBE0-D3(BJ)": -15.0, "r²SCAN-D4": -14.3, "ωB97M(2)": -18.2, "CCSD(T)": -17.7}, "spread_across_methods_in_powers_of_ten": 4.3, "in_ωB97M-V": {"set_by": "the products' parting", "ΔH_kJ_per_mol": 352, "log10_of_the_prefactor_of_exp(−ΔH/RT)_per_s": 20.2}}, "300 °C": {"log10_of_the_rate_per_s": {"ωB97M-V": -11.8, "PBE0-D3(BJ)": -8.8, "r²SCAN-D4": -8.2, "ωB97M(2)": -11.4, "CCSD(T)": -11.0}, "spread_across_methods_in_powers_of_ten": 3.6, "in_ωB97M-V": {"set_by": "the products' parting", "ΔH_kJ_per_mol": 350, "log10_of_the_prefactor_of_exp(−ΔH/RT)_per_s": 20.1}}, "400 °C": {"log10_of_the_rate_per_s": {"ωB97M-V": -7.0, "PBE0-D3(BJ)": -4.4, "r²SCAN-D4": -3.9, "ωB97M(2)": -6.7, "CCSD(T)": -6.4}, "spread_across_methods_in_powers_of_ten": 3.1, "in_ωB97M-V": {"set_by": "the products' parting", "ΔH_kJ_per_mol": 349, "log10_of_the_prefactor_of_exp(−ΔH/RT)_per_s": 20.1}}}, "species": [{"species": "Si(CF3)4", "name": "tetrakis(trifluoromethyl)silane", "formula": "C4F12Si", "spin": "singlet", "starts_relaxed": {"by the learned potential": 16, "by DFT, until clearly higher": 3}, "in_PBE0-D3(BJ)": {"bonds_to_the_centre": [{"ligand": "CF3", "count": 4, "distances_Å": {"Si–C": 1.935}, "bond_order": 0.83, "relaxed_force_constant_N_per_m": 251, "ligand's_intrinsic_charge_e": -0.22}], "angles_degrees": {"C–Si–C": [109]}, "centre's_charge_e": {"intrinsic": 0.87, "Bader": 2.73}, "dipole_moment_D": 0.0, "highest_filled_level_eV": -10.52, "orbital_gap_eV": 9.66, "zero_point_energy_kJ_per_mol": 152.0, "entropy_at_298_K_J_per_mol_K": 543, "strongest_harmonic_infrared_bands_[cm⁻¹,km/mol]": [[490, 140], [563, 144], [1130, 2], [1170, 653], [1209, 1558]], "atoms_Å": "Si 0.000 0.000 0.000; F 0.782 0.082 2.603; C 0.750 -0.797 1.596; F 2.001 -1.219 1.381; F 0.026 -1.849 1.994; F -2.388 0.267 1.273; C -1.602 0.982 0.461; F -1.302 2.127 1.085; F -2.311 1.287 -0.632; F -1.537 -2.058 -0.894; C -0.440 -1.392 -1.270; F -0.669 -0.880 -2.485; F 0.558 -2.276 -1.381; F 2.276 0.530 -1.392; C 1.292 1.206 -0.787; F 0.718 1.998 -1.699; F 1.848 1.990 0.144"}}, {"species": "Si(CF3)3", "name": "tris(trifluoromethyl)silicon", "formula": "C3F9Si", "spin": "doublet", "⟨S²⟩_in_ωB97M-V": 0.751, "starts_relaxed": {"by the learned potential": 16, "by DFT, until clearly higher": 3}, "in_PBE0-D3(BJ)": {"bonds_to_the_centre": [{"ligand": "CF3", "count": 3, "distances_Å": {"Si–C": 1.948}, "bond_order": 0.84, "relaxed_force_constant_N_per_m": 232, "ligand's_intrinsic_charge_e": -0.23}], "angles_degrees": {"C–Si–C": [108]}, "centre's_charge_e": {"intrinsic": 0.68, "Bader": 2.06}, "centre's_intrinsic_spin_population": 0.9, "dipole_moment_D": 1.48, "highest_filled_level_eV": -8.17, "orbital_gap_eV": 3.87, "zero_point_energy_kJ_per_mol": 112.8, "entropy_at_298_K_J_per_mol_K": 480, "strongest_harmonic_infrared_bands_[cm⁻¹,km/mol]": [[472, 99], [1133, 196], [1168, 458], [1182, 1124], [1214, 102]], "atoms_Å": "Si 0.000 0.000 0.000; F 0.857 1.987 -1.689; C 1.378 1.073 -0.862; F 2.200 0.297 -1.581; F 2.121 1.725 0.041; F -2.067 1.778 -0.319; C -1.371 1.209 0.673; F -2.243 0.565 1.458; F -0.820 2.192 1.397; F 0.010 -2.130 -1.715; C -0.813 -1.136 -1.356; F -1.122 -0.451 -2.464; F -1.943 -1.690 -0.895"}}, {"species": "CF3", "name": "trifluoromethyl radical", "formula": "CF3", "smiles": "F[C](F)F", "spin": "doublet", "⟨S²⟩_in_ωB97M-V": 0.752}], "run_times": ["search over shapes, conformers and spins, with the learned potential OrbMol-v2, 3 runs (4 to 17 atoms): 13 to 23 s each on 4 vCPUs (AMD EPYC).", "PBE0-D3(BJ) relaxations and vibrations, in the DFT code, 2 runs (13 to 17 atoms): 324 to 342 s each on 8 vCPUs (AMD EPYC).", "single points in four functionals, with PBE0's charges and bond orders, in the DFT code, 2 runs (13 to 17 atoms): 67 to 140 s each on 8 vCPUs (AMD EPYC).", "PBE0-D3(BJ) relaxations and vibrations, in the DFT code (4 atoms): 25 s on 4 vCPUs (AMD EPYC).", "single points in four functionals, with PBE0's charges and bond orders, in the DFT code (4 atoms): 10 s on 4 vCPUs (AMD EPYC).", "CCSD(T) in a triple-zeta basis, and MP2 in a quadruple-zeta one, in the DFT code, 2 runs (13 to 17 atoms): 30 to 42 s each on one H200.", "CCSD(T) in a triple-zeta basis, and MP2 in a quadruple-zeta one, in the DFT code (4 atoms): 17 s on 4 vCPUs (AMD EPYC).", "PBE0-D3(BJ) single points of the two unrelaxed fragments, in the DFT code (13 atoms): 9 s on 8 vCPUs (AMD EPYC)."]}